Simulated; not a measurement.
{"formula": "Ti2RhC", "space_group": "R-3m", "property": "relaxed structure and formation energy", "method": {"name": "r²SCAN", "program": "dft", "known_error": "On alloys and other crystals with few anions or none in our tests, it missed measured formation enthalpies by 0.05 eV per atom and volumes by 1.5% on average. Its competing phases and elements may have used any of our builds. Put on one zero, their energies agreed within 0.13 meV per atom in nine of ten, but about one magnetic run in fifty ended in another state."}, "notes": ["A learned potential took the relaxation's first steps, and DFT finished it. No distortion of lower symmetry was looked for, except any that an order of spins or orbitals brings, so the crystal may be unstable against one.", "The hull is built from a list of measured and predicted phases of these elements, in the same method. Most of those were relaxed by a learned potential and then loosely by DFT, which in a few left the potential's cell as it was.", "In our tests the cohesive energies of 22 transition metals missed by 0.4 eV per atom on average, and a compound carries its elements' errors in proportion.", "The states at the Fermi level are averaged over about 0.1 eV.", "The formation energy is relative to ω-Ti (lower in r²SCAN than its usual form), fcc Rh and graphite.", "Our list of phases has no other structure of this formula, so none was compared."], "values": {"formation_energy_eV_per_atom": -0.804, "energy_above_hull_meV_per_atom": 116, "cohesive_energy_eV_per_atom": 6.41, "band_gap_eV": 0.0, "states_at_fermi_level_per_eV_per_atom": 0.59, "unenhanced_sommerfeld_coefficient_mJ_per_K2_per_mol_of_atoms": 1.39, "density_g_per_cm3": 6.9, "volume_Å3_per_atom": 12.67, "magnetic_order": "none", "dimensions_of_bonding": 3, "is_polar": false, "nearest_neighbours_Å": {"Ti–C": 2.11, "Ti–Rh": 2.69}, "neighbours": {"Ti": "3 C at 2.11 Å, 3 Rh at 2.69 Å and 9 Ti (3 at 2.97 and 6 at 2.99 Å)", "Rh": "6 Ti at 2.69 Å and 6 Rh at 2.99 Å [cuboctahedron]", "C": "6 Ti at 2.11 Å [CTi₆ octahedron]"}, "lowest_mixture_of_other_formulas": [{"formula": "Ti6C5", "space_group": "C2/m", "share_of_atoms": 0.55, "formation_energy_eV_per_atom": -0.984, "structure_is_from": "Alexandria"}, {"formula": "Ti9Rh11", "space_group": "I4/m", "share_of_atoms": 0.333, "formation_energy_eV_per_atom": -0.842, "structure_is_from": "our own calculations"}, {"formula": "Ti3Rh4", "space_group": "P-1", "share_of_atoms": 0.117, "formation_energy_eV_per_atom": -0.841, "structure_is_from": "our own calculations"}], "energy_above_that_mixture_meV_per_atom": 116}, "structure": {"cell": {"a": 2.99, "c": 19.634}, "sites": [["Ti", "6c", 0, 0, 0.2284], ["Rh", "3a", 0, 0, 0], ["C", "3b", 0, 0, 0.5]], "relaxed_in": "r²SCAN", "before_relaxation": {"source": "a calculated one from the Alexandria database", "space_group": "R-3m", "cell": {"a": 2.996, "c": 19.904}, "sites": [["Ti", "6c", 0, 0, 0.2277], ["Rh", "3a", 0, 0, 0], ["C", "3b", 0, 0, 0.5]]}}, "notes_on_the_results": {"notes": ["Through its 3 C, Ti shares edges with 3 Ti, and corners with 9 Ti (Ti–C–Ti 90 to 180°). That count leaves out Rh.", "No lower state came from starting with parallel or opposed spins."]}, "run_times": {"relaxation_and_ground_state": ["The learned potential PET-MAD, first guess at the structure, which DFT may not use (4 atoms): 12 s on 4 vCPUs (AMD EPYC).", "r²SCAN single point, 7 runs: from 3 s (4 atoms, 722 k-points, light settings) to 9 s (8 atoms, 361 k-points, spin-polarised, light settings) on 4 vCPUs (AMD EPYC), summing to 37 s.", "r²SCAN single point, 2 runs (8 atoms, 392 k-points, spin-polarised, light settings): 10 s each on 16 vCPUs (AMD EPYC).", "r²SCAN relaxation (4 atoms, 800 k-points, 7 steps): 7 s on 4 vCPUs (AMD EPYC).", "r²SCAN relaxation (4 atoms, 5,324 k-points, 5 steps): 14 s on 16 vCPUs (AMD EPYC).", "r²SCAN single point with band energies (4 atoms, 1,024 k-points, bands at 438 k-points): 17 s on 4 vCPUs (Intel Xeon).", "Together these used 14 vCPU-minutes."]}}